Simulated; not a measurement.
{"material": "P4₂/mnm V₈N(210) on P6₃/mmc V₂AlC(0001)", "family": "joints between two conductors", "design": {"substrate": "V2AlC", "film": "V8N", "fit": 1}, "method": "One abrupt interface between two stoichiometric slabs in vacuum, at 0 K, with the film strained to the substrate. Indices are on the axes of each space group's standard setting. Each crystal was relaxed beforehand in r²SCAN+rVV10 in VASP. The learned potential PET-MAD ranked its faces and endings, and with D3 chose the arrangement, and but for magnetic metals and some other magnets set the film's thinning and inner displacements and each slab's far face, which DFT holds as they are. r²SCAN+rVV10 in our DFT code (PAW, 480 eV, dipole correction) relaxed up to 6 Å on each side of the interface, and the same atoms of each slab alone, for up to three pairs of endings. The values are those of the pair with the highest work of separation less the cost of its two cuts, which is the potential's less what the bare slabs gain in DFT.", "check_against_measurements": {"summary": "The works were compared with published values for 30 pairs. The 6 pairs of solid elements, whose values rest on estimated surface energies, were 0.27 J/m² off (root mean square), but the 24 of a metal on a carbide, nitride or boride, mostly measured as liquid drops and then raised by 28% (the median by which the solid metals' calculated surface energies exceed their liquids' measured surface tensions), were 1.3 J/m² too high on average, and their differences hardly beat predicting none (1.15 against 1.26 J/m²). The work functions of 41 faces, nearly all of elements, were 0.31 eV off, and 0.11 eV too low on average. Works between other compounds, and the distance, are unchecked. About a fifth of the library was added after this comparison: most of its magnets, ordered alloys and semimetals, every crystal of over 24 atoms, and those with Pr, Nd or a noble gas.", "properties": {"work of separation": {"bar": "missed, with an error in a change of 1.18 J/m², against a bar of 0.45 and 1.44 for predicting no change", "least_change_taken_as_resolved": "1.45 J/m²"}, "contact potential": {"bar": "missed, with an error in a change of 0.41 eV, against a bar of 0.30 and 0.82 for predicting no change", "least_change_taken_as_resolved": "0.45 eV"}}}, "warnings": ["Nothing tests how far the two crystals would react in time, or whether this interface could be grown. Other faces, endings or oxygen contents can give very different values."], "substrate": {"formula": "V2AlC", "space_group": "P6_3/mmc", "lattice_lengths_A": [2.88, 2.88, 13.097], "face": "(0001)", "cells_in_the_ending": 1, "outer_planes_before_relaxing": "V, C at 1.1 Å, V at 2.3 Å", "on_the_relaxed_bare_face": "each element's outermost atom lies at a depth of 0.0 Å for V, 1.0 Å for C and 4.4 Å for Al", "bare_work_function_eV": 4.91}, "film": {"formula": "V8N", "space_group": "P4_2/mnm", "lattice_lengths_A": [8.673, 8.673, 2.954], "face": "(210)", "cells_in_the_ending": 1, "outer_planes_before_relaxing": "V₂, V₃ at 0.8 Å, V₂N at 1.4 Å, V₃ at 1.9 Å (the cut goes through a plane of V₄, and leaves it partly filled, with V₂)", "on_the_relaxed_bare_face": "each element's outermost atom lies at a depth of 0.0 Å for V and 1.1 Å for N", "note": "The lattice lengths are the unstrained crystal's, and the bare levels the strained film's.", "bare_work_function_eV": 4.2}, "fit": "1 cell of V₈N(210) on 8 of V₂AlC(0001), with [001] along [11-20], in 57.5 Å² and 118 atoms; the film is strained by +2.9% and −2.5% in the plane and +0.1% along its normal", "values": {"work_of_separation_J_per_m2": 5.11, "shortest_distance_across_A": 2.33, "contact_potential_eV": -0.71}, "standard_errors": {}, "definitions": {"work_of_separation_J_per_m2": "The energy to part the interface into two relaxed slabs, with the film still strained.", "shortest_distance_across_A": "The shortest distance between an atom of the substrate and one of the film.", "contact_potential_eV": "The film's work function less the substrate's, on the bare faces that join."}, "search": ["the learned potential PET-MAD, with D3's dispersion, relaxed 96 placings of 6 pairs of endings, and has a work of separation of 5.88 J/m² for this one", "V₂AlC ends, before relaxing and in one cell of its face, in V, C at 1.1 Å, V at 2.3 Å", "V₈N ends, before relaxing and in one cell of its face, in V₂, V₃ at 0.8 Å, V₂N at 1.4 Å, V₃ at 1.9 Å (the cut goes through a plane of V₄, and leaves it partly filled, with V₂)"], "other_endings": ["in the same DFT with V₈N ending in V₄, N at 0.6 Å, V₄ at 1.1 Å, V₃ at 2.0 Å, which ranks 0.20 J/m² behind: contact potential −0.97 eV and work of separation 4.93 J/m², with a bare work function of 3.95 eV for V₈N and N–V nearest across (its joined cell's furthest atom, of V, moved 0.58 Å)", "in the same DFT with V₈N ending in V₂, N at 0.4 Å, V₄ at 0.9 Å, V₃ at 1.8 Å (the cut goes through a plane of V₄, and leaves it partly filled, with V₂), which ranks 0.30 J/m² behind: contact potential −0.75 eV and work of separation 4.82 J/m², with a bare work function of 4.16 eV for V₈N and N–V nearest across (its joined cell's furthest atom, of V, moved 0.59 Å)"], "bonding": "shortest distance across 2.33 Å (V–V, the film's atom first); contacts within 1.17 times their covalent radii and 0.7 Å of both atoms' shortest: V–V 38.3 per nm² at 2.33–3.22 Å", "structure": {"cell_A": [[2.88, 0.0, 0.0], [0.0, 19.951, 0.0], [0.0, 0.0, 38.4]], "symbols": "Al V C V Al V C V Al V C V Al V C V Al V C V Al V C V Al V C V Al V C V Al V C V Al V C V Al V C V Al V C V Al V C V Al V C V Al V C V Al V C V V V N V V V V V V V V N V V V V V V V V N V V V V V V V V N V V V V V V V V N V V V V V V V V N V V V V V V", "substrate_atoms": 64, "positions_from_the_learned_potential_A": [[0.0, 1.67, 7.46], [1.44, 0.83, 9.66], [0.0, 0.0, 10.78], [0.0, 1.67, 11.92], [1.44, 0.83, 14.06], [0.01, 1.72, 16.31], [0.04, 0.02, 17.32], [1.52, 0.79, 18.52], [1.44, 4.16, 7.46], [0.0, 3.33, 9.66], [1.44, 2.5, 10.78], [1.44, 4.16, 11.92], [2.88, 3.33, 14.06], [1.43, 4.1, 16.3], [1.43, 2.51, 17.51], [2.85, 3.38, 18.68], [0.0, 6.65, 7.46], [1.44, 5.82, 9.66], [0.0, 4.99, 10.78], [0.0, 6.65, 11.92], [1.44, 5.82, 14.06], [2.87, 6.56, 16.15], [2.86, 4.96, 17.39], [1.41, 5.89, 18.48], [1.44, 9.15, 7.46], [0.0, 8.31, 9.66], [1.44, 7.49, 10.78], [1.44, 9.15, 11.92], [2.88, 8.31, 14.06], [1.46, 9.19, 16.15], [1.43, 7.45, 17.17], [2.88, 8.27, 18.24], [0.0, 11.64, 7.46], [1.44, 10.81, 9.66], [0.0, 9.98, 10.78], [0.0, 11.64, 11.92], [1.44, 10.81, 14.06], [0.02, 11.7, 16.28], [0.05, 10.0, 17.29], [1.52, 10.75, 18.51], [1.44, 14.14, 7.46], [0.0, 13.3, 9.66], [1.44, 12.47, 10.78], [1.44, 14.13, 11.92], [2.88, 13.3, 14.06], [1.43, 14.11, 16.3], [1.44, 12.48, 17.47], [2.85, 13.34, 18.63], [0.0, 16.63, 7.46], [1.44, 15.8, 9.66], [0.0, 14.97, 10.78], [0.0, 16.63, 11.92], [1.44, 15.79, 14.06], [2.87, 16.56, 16.18], [2.86, 14.97, 17.41], [1.41, 15.87, 18.52], [1.44, 19.12, 7.46], [0.0, 18.29, 9.66], [1.44, 17.46, 10.78], [1.44, 19.12, 11.92], [2.88, 18.29, 14.06], [1.46, 19.16, 16.18], [1.42, 17.43, 17.22], [2.87, 18.25, 18.3], [2.65, 19.15, 30.89], [2.65, 9.28, 30.94], [1.21, 17.78, 30.92], [2.64, 6.62, 30.27], [2.65, 16.63, 30.2], [1.21, 1.29, 30.17], [1.21, 11.22, 30.02], [2.64, 13.93, 29.59], [2.65, 3.32, 29.36], [1.21, 8.38, 29.22], [1.21, 18.48, 28.98], [2.64, 12.12, 28.96], [1.21, 5.36, 28.76], [1.21, 15.48, 28.33], [2.65, 0.52, 28.31], [2.65, 10.2, 28.22], [1.2, 12.46, 27.57], [1.21, 2.55, 27.49], [2.65, 7.31, 27.34], [2.65, 17.4, 27.3], [1.21, 5.95, 26.94], [2.65, 14.46, 26.53], [2.65, 4.6, 26.52], [1.21, 9.41, 26.36], [1.21, 19.48, 26.31], [2.65, 1.84, 25.6], [2.65, 11.41, 25.53], [1.21, 16.37, 25.5], [1.21, 6.53, 25.12], [2.63, 0.0, 25.0], [1.25, 13.39, 24.84], [1.23, 3.56, 24.47], [2.62, 8.51, 24.53], [2.64, 18.11, 24.41], [1.16, 0.52, 23.69], [1.15, 10.56, 23.7], [2.72, 15.31, 23.46], [2.68, 5.35, 23.39], [1.27, 14.01, 22.95], [2.61, 2.53, 22.63], [2.71, 12.63, 22.73], [1.23, 17.36, 22.58], [1.21, 7.46, 22.57], [2.53, 9.94, 21.91], [2.54, 19.53, 21.84], [1.35, 4.31, 21.27], [1.38, 14.38, 21.04], [2.64, 8.04, 21.37], [0.75, 1.67, 20.76], [0.81, 11.78, 20.69], [2.74, 16.5, 20.66], [2.75, 6.28, 20.53], [1.18, 8.77, 20.23], [1.2, 18.73, 20.21]], "relaxed_positions_A": [[0.0, 1.67, 7.46], [1.44, 0.83, 9.66], [0.0, 0.0, 10.78], [0.0, 1.67, 11.92], [1.44, 0.83, 14.06], [0.01, 1.72, 16.3], [0.04, 0.02, 17.33], [1.51, 0.79, 18.53], [1.44, 4.16, 7.46], [0.0, 3.33, 9.66], [1.44, 2.5, 10.78], [1.44, 4.16, 11.92], [2.88, 3.33, 14.06], [1.43, 4.12, 16.29], [1.43, 2.51, 17.5], [2.86, 3.38, 18.67], [0.0, 6.65, 7.46], [1.44, 5.82, 9.66], [0.0, 4.99, 10.78], [0.0, 6.65, 11.92], [1.44, 5.82, 14.06], [2.87, 6.58, 16.14], [2.85, 4.97, 17.39], [1.41, 5.89, 18.47], [1.44, 9.15, 7.46], [0.0, 8.31, 9.66], [1.44, 7.49, 10.78], [1.44, 9.15, 11.92], [2.88, 8.31, 14.06], [1.46, 9.18, 16.13], [1.43, 7.45, 17.17], [2.87, 8.26, 18.24], [0.0, 11.64, 7.46], [1.44, 10.81, 9.66], [0.0, 9.98, 10.78], [0.0, 11.64, 11.92], [1.44, 10.81, 14.06], [0.02, 11.69, 16.26], [0.04, 9.98, 17.28], [1.52, 10.73, 18.5], [1.44, 14.14, 7.46], [0.0, 13.3, 9.66], [1.44, 12.47, 10.78], [1.44, 14.13, 11.92], [2.88, 13.3, 14.06], [1.44, 14.12, 16.28], [1.44, 12.47, 17.45], [2.87, 13.31, 18.61], [0.0, 16.63, 7.46], [1.44, 15.8, 9.66], [0.0, 14.97, 10.78], [0.0, 16.63, 11.92], [1.44, 15.79, 14.06], [2.88, 16.58, 16.18], [2.87, 14.96, 17.41], [1.42, 15.85, 18.52], [1.44, 19.12, 7.46], [0.0, 18.29, 9.66], [1.44, 17.46, 10.78], [1.44, 19.12, 11.92], [2.88, 18.29, 14.06], [1.46, 19.16, 16.18], [1.44, 17.44, 17.24], [2.89, 18.25, 18.34], [2.62, 19.16, 30.92], [2.62, 9.29, 30.98], [1.18, 17.79, 30.95], [2.61, 6.63, 30.31], [2.62, 16.64, 30.23], [1.18, 1.29, 30.21], [1.18, 11.23, 30.05], [2.62, 13.94, 29.62], [2.62, 3.33, 29.4], [1.18, 8.38, 29.26], [1.18, 18.48, 29.01], [2.62, 12.13, 28.99], [1.18, 5.37, 28.8], [1.18, 15.49, 28.36], [2.62, 0.53, 28.34], [2.62, 10.21, 28.25], [1.18, 12.46, 27.6], [1.18, 2.56, 27.52], [2.62, 7.32, 27.38], [2.62, 17.41, 27.34], [1.18, 5.96, 26.97], [2.62, 14.47, 26.57], [2.62, 4.61, 26.55], [1.18, 9.42, 26.39], [1.18, 19.49, 26.34], [2.62, 1.85, 25.64], [2.62, 11.42, 25.56], [1.18, 16.38, 25.53], [1.18, 6.54, 25.15], [2.6, 0.01, 25.04], [1.22, 13.41, 24.88], [1.2, 3.59, 24.5], [2.61, 8.52, 24.58], [2.6, 18.13, 24.42], [1.13, 0.53, 23.72], [1.14, 10.59, 23.77], [2.68, 15.31, 23.46], [2.65, 5.37, 23.4], [1.23, 14.0, 22.97], [2.58, 2.56, 22.64], [2.67, 12.63, 22.75], [1.19, 17.37, 22.58], [1.21, 7.5, 22.6], [2.52, 9.95, 22.01], [2.49, 19.57, 21.87], [1.32, 4.34, 21.28], [1.32, 14.4, 21.06], [2.64, 8.08, 21.39], [0.77, 1.67, 20.78], [0.79, 11.74, 20.67], [2.72, 16.5, 20.69], [2.74, 6.32, 20.55], [1.19, 8.77, 20.25], [1.22, 18.74, 20.26]], "largest_force_eV_per_A": 0.059}, "run_times": ["structure search with the learned potential PET-MAD and D3 (118 atoms): 509 s on 16 vCPUs (AMD EPYC).", "r²SCAN+rVV10 relaxation of a slab in our DFT code, 7 runs (54 to 118 atoms): 97 to 456 s each on 16 vCPUs (AMD EPYC, Intel Xeon).", "r²SCAN+rVV10 single point of a slab in our DFT code, 7 runs (54 to 118 atoms): 24 to 322 s each on 16 vCPUs (AMD EPYC, Intel Xeon)."]}